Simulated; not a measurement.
{"formula": "Rb6VCl8", "space_group": "Fm-3m", "property": "effective masses", "method": {"name": "r²SCAN+U+rVV10 without spin–orbit coupling or phonons, as the bare bands' conductivity masses, averaged over each edge's carriers at 300 K", "program": "The DFT code and BoltzTraP2 26.3.1"}, "notes": ["The distance to the next band is the least at one k-point, among the states within 0.1 eV of the edge.", "A density-of-states mass is that of one band with both spins which would hold as many carriers.", "Spin–orbit coupling splits a degenerate valence top, and in our tests on nine cubic crystals made the holes' density-of-states mass 1.8 times lighter.", "The moments are held in their order, which a real crystal may have lost at 300 K. Another order, even of nearly the same energy, can halve or double a heavy mass.", "These masses can depend strongly on the U, and with the same U two codes differed by a quarter in one of our tests. Real carriers in such a crystal may hop as small polarons, which are left out.", "The remaining notes are on the crystal's structure and ground state.", "In our tests on five chlorides and bromides, the gap in r²SCAN with a U was up to 1.5 eV too narrow.", "r²SCAN+U+rVV10 can choose the wrong magnetic order, or give one to a crystal that really has none."], "caution": "Some of these results are doubtful; see the notes after them.", "values": {"electron_mass_mₑ": 0.54, "electron_density_of_states_mass_mₑ": 0.34, "effective_density_of_conduction_states_at_300_K_per_cm3": 5e+18, "conduction_bottom_at": "Γ", "distance_to_the_next_conduction_band_of_its_spin_eV": 0.69, "distance_to_the_conduction_bottom_of_the_other_spin_eV": 0.09, "hole_mass_mₑ": 31, "hole_density_of_states_mass_mₑ": 18, "effective_density_of_valence_states_at_300_K_per_cm3": 1.9e+21, "valence_top_at": "X", "distance_to_the_next_valence_band_of_its_spin_eV": 0.0, "distance_to_the_valence_top_of_the_other_spin_eV": 2.4}, "structure": {"cell": {"a": 12.825}, "sites": [["Rb", "24d", 0, 0.25, 0.25], ["V", "4a", 0, 0, 0], ["Cl", "8c", 0.25, 0.25, 0.25], ["Cl", "24e", 0.1997, 0, 0]], "relaxed_in": "r²SCAN+U+rVV10 (U = 1 eV on V)", "starting_structure": "a guess, made by putting other elements into another crystal's structure, and relaxing or resizing it with learned potentials"}, "ground_state": {"method": "r²SCAN+U+rVV10", "program": "dft", "energy_above_hull_meV_per_atom": 42, "magnetic_order": "ferromagnetic", "kind_of_order_is_decided_in_this_method": false}, "notes_on_the_results": {"notes": ["Two bands of one spin meet at the valence top, to within 5 meV.", "The interpolation failed our checks on a uniform k-mesh of 125 points, so these masses are from one of 343, with any finer points near the band edges.", "The remaining notes are on the crystal's structure and ground state.", "The magnetic order is undecided, since the lowest states are too close to rank with confidence. The spins lie 9.1 Å or more apart and hardly couple, so they would be paramagnetic at all but the lowest temperatures."], "on_the_method": {"known_error": "We have no test on magnets or on bands as narrow as its holes', whose masses depend strongly on the functional and the U, and whose real carriers often hop as small polarons."}}, "run_times": {"this_property": ["r²SCAN+U+rVV10 single point with band energies, 10 runs (15 atoms, 4×4×4 k-mesh, spin-polarised): from 12 s (bands at 10 k-points) to 90 s (bands at 320 k-points) on 16 vCPUs (Intel Xeon), summing to 7.9 min.", "r²SCAN+U+rVV10 single point with band energies, 2 runs (15 atoms, 4×4×4 k-mesh, bands at 1 k-point, spin-polarised): 20 to 43 s each on 4 vCPUs (Intel Xeon).", "BoltzTraP2, band interpolation and Boltzmann transport, 2 runs (15 atoms, 5 bands): 3 s (52 irreducible k-points) and 4 s (148 irreducible k-points) on 4 vCPUs (AMD EPYC).", "Together these used 2.2 vCPU-hours."]}}